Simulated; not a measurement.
{"formula": "Ca3LaPt8", "space_group": "P3m1", "property": "relaxed structure and formation energy", "method": {"name": "r²SCAN", "program": "our DFT code", "known_error": "On alloys and other crystals with few anions or none in our tests, it missed measured formation enthalpies by 0.05 eV per atom and volumes by 1.5% on average. Its competing phases and elements may have used any of our builds. Put on one zero, their energies agreed within 0.13 meV per atom in nine of ten, but about one magnetic run in fifty ended in another state."}, "notes": ["A learned potential took the relaxation's first steps, and DFT finished it. No distortion of lower symmetry was looked for, except any that an order of spins or orbitals brings, so the crystal may be unstable against one.", "The values with spin–orbit coupling rest on a further run, with no atom moved. All the others leave it out. In our tests on six compounds, our DFT code and VASP differed by 0.01 eV per atom on average in the coupling's effect on the formation energy.", "The hull is built from a list of measured and predicted phases of these elements, in the same method. Most of those were relaxed by a learned potential and then loosely by DFT, which in a few left the potential's cell as it was.", "In our tests the cohesive energies of 22 transition metals missed by 0.4 eV per atom on average, and a compound carries its elements' errors in proportion.", "The states at the Fermi level are averaged over about 0.1 eV.", "A label such as Ca1 counts that element's sites, in the structure's order.", "The formation energy is relative to fcc Ca, double hcp La and fcc Pt."], "values": {"formation_energy_eV_per_atom": -1.002, "energy_above_hull_meV_per_atom": 66, "cohesive_energy_eV_per_atom": 5.64, "band_gap_eV": 0.0, "states_at_fermi_level_per_eV_per_atom": 0.57, "unenhanced_sommerfeld_coefficient_mJ_per_K2_per_mol_of_atoms": 1.33, "density_g_per_cm3": 13.16, "volume_Å3_per_atom": 19.14, "magnetic_order": "none", "formation_energy_with_spin_orbit_eV_per_atom": -0.976, "band_gap_with_spin_orbit_eV": 0.0, "states_at_fermi_level_with_spin_orbit_per_eV_per_atom": 0.61, "dimensions_of_bonding": 3, "is_polar": true, "nearest_neighbours_Å": {"Pt–Pt": 2.69, "Ca–Pt": 3.14, "La–Pt": 3.17}, "neighbours": {"Ca1": "12 Pt (6 at 3.14, 3 at 3.21 and 3 at 3.32 Å), 1 Ca at 3.25 Å and 3 La at 3.40 Å", "Ca2": "12 Pt at 3.19 Å and 4 Ca (1 at 3.25 and 3 at 3.31 Å)", "Ca3": "12 Pt (3 at 3.14, 3 at 3.18 and 6 at 3.22 Å), 3 Ca at 3.31 Å and 1 La at 3.36 Å", "La": "12 Pt (6 at 3.17, 3 at 3.20 and 3 at 3.27 Å) and 4 Ca (1 at 3.36 and 3 at 3.40 Å)", "Pt1": "6 Pt at 2.74 Å and 6 Ca (3 at 3.18 and 3 at 3.19 Å) [icosahedron]", "Pt2": "6 Pt (3 at 2.75 and 3 at 2.77 Å), 3 La at 3.20 Å and 3 Ca at 3.21 Å [icosahedron]", "Pt3": "6 Pt (2 at 2.69, 1 at 2.74 and 3 at 2.75 Å), 5 Ca (3 at 3.14 and 2 at 3.19 Å) and 1 La at 3.27 Å [icosahedron]", "Pt4": "6 Pt at 2.69 to 2.77 Å, 2 La at 3.17 Å and 4 Ca (1 at 3.19, 2 at 3.22 and 1 at 3.32 Å) [icosahedron]"}, "lowest_mixture_of_other_formulas": [{"formula": "CaPt2", "space_group": "Fd-3m", "share_of_atoms": 0.5, "formation_energy_eV_per_atom": -1.024, "structure_is_from": "the Materials Project"}, {"formula": "CaLaPt4", "space_group": "F-43m", "share_of_atoms": 0.5, "formation_energy_eV_per_atom": -1.112, "structure_is_from": "Alexandria"}], "energy_above_that_mixture_meV_per_atom": 66}, "structure": {"cell": {"a": 5.437, "c": 8.971}, "sites": [["Ca", "1a", 0, 0, 0], ["Ca", "1a", 0, 0, 0.3624], ["Ca", "1b", "1/3", "2/3", 0.48], ["La", "1b", "1/3", "2/3", 0.8544], ["Pt", "1c", "2/3", "1/3", 0.4242], ["Pt", "1c", "2/3", "1/3", 0.9256], ["Pt", "3d", 0.4982, 0.5018, 0.1757], ["Pt", "3d", 0.8354, 0.1646, 0.6731]], "relaxed_in": "r²SCAN", "before_relaxation": {"source": "a calculated one from the Alexandria database", "space_group": "P3m1", "cell": {"a": 5.482, "c": 9.006}, "sites": [["Ca", "1a", 0, 0, 0], ["Ca", "1a", 0, 0, 0.3624], ["Ca", "1b", "1/3", "2/3", 0.4805], ["La", "1b", "1/3", "2/3", 0.8554], ["Pt", "1c", "2/3", "1/3", 0.4247], ["Pt", "1c", "2/3", "1/3", 0.9259], ["Pt", "3d", 0.4979, 0.5021, 0.1757], ["Pt", "3d", 0.8355, 0.1645, 0.6743]]}}, "notes_on_the_results": {"notes": ["Another structure of this formula, one built by analogy with a form of Ca₃LaPd₈, in space group R3m, lies 63 meV per atom below the crystal. That structure has a formation energy of −1.065 eV per atom and 19.0 Å³ per atom, and is listed with 12 atoms in its primitive cell. On its own mesh of k-points, that structure's gap is zero in r²SCAN.", "No lower state came from starting with parallel spins."]}, "run_times": {"relaxation_and_ground_state": ["The learned potential PET-MAD, first guess at the structure, which DFT may not use (12 atoms): 17 s on 4 vCPUs (AMD EPYC).", "Our DFT code, r²SCAN single point, 5 runs (12 atoms): from 18 s (196 k-points, light settings) to 62 s (196 k-points, spin-polarised, light settings) on 4 vCPUs (Intel Xeon), summing to 3.1 min.", "Our DFT code, r²SCAN relaxation (12 atoms, 240 k-points, 4 steps): 12 s on 16 vCPUs (Intel Xeon).", "Our DFT code, r²SCAN single point with band energies (12 atoms, 243 k-points, bands at 139 k-points): 21 s on 16 vCPUs (Intel Xeon).", "Our DFT code, r²SCAN single point with density of states (12 atoms, 108 k-points, 864-point k-mesh for the density of states): 25 s on 16 vCPUs (Intel Xeon).", "Our DFT code, r²SCAN+SOC single point with density of states (12 atoms, 108 k-points, 864-point k-mesh for the density of states): 74 s on 16 vCPUs (Intel Xeon).", "Together these used 49 vCPU-minutes."]}}